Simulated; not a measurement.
{"formula": "Sm3CuSiS7", "space_group": "P6_3", "property": "electric field gradients and quadrupole couplings", "method": {"name": "r²SCAN", "program": "our DFT code", "known_error": "In our tests on 74 crystals, 83 quadrupole couplings of various elements lay typically 10% from the measured ones, and within 25% four times in five, though small ones can be far off."}, "notes": ["The gradients are for atoms at rest. Vzz is the tensor's principal value of largest size. A coupling is the size of eQVzz/h, for the isotope's tabulated quadrupole moment Q (Stone, IAEA, INDC(NDS)-0833, 2021). A site's number counts its element's sites in the structure's order.", "Any hyperfine field from the 4f moments of Sm is left out.", "The remaining notes are on the crystal's structure and ground state.", "Sm is calculated as trivalent, with its 4f electrons held in the core, so their moment and levels are left out. Its PAW file is pslibrary's, regenerated with an added f projector that was set by agreement with VASP.", "Sm's empty 4f level may really lie below the conduction band, and narrow the gap.", "r²SCAN puts Cu's and Ag's filled d levels too high, so such a compound's gap is typically 0.6 to 1.1 eV too narrow, and can close."], "caution": "Some of these results are doubtful; see the notes after them.", "structure": {"cell": {"a": 10.063, "c": 5.738}, "sites": [["Sm", "6c", 0.1257, 0.357, 0], ["Cu", "2a", 0, 0, 0.47], ["Si", "2b", "1/3", "2/3", 0.5881], ["S", "2b", "1/3", "2/3", 0.2222], ["S", "6c", 0.0892, 0.253, 0.4813], ["S", "6c", 0.1106, 0.5866, 0.7327]], "relaxed_in": "r²SCAN", "starting_structure": "a calculated one from the Materials Project"}, "values": {"sites": {"Sm": {"Vzz_1e21_V_per_m2": null}, "Cu": {"Vzz_1e21_V_per_m2": 8.65, "asymmetry": 0.0, "Vzz_axis": "along c", "isotope": "63Cu", "quadrupole_coupling_size_MHz": 46.0, "highest_NQR_line_MHz": 23.0}, "Si": {"Vzz_1e21_V_per_m2": -0.94, "asymmetry": 0.0}, "S1": {"Vzz_1e21_V_per_m2": 9.13, "asymmetry": 0.0, "isotope": "33S", "quadrupole_coupling_size_MHz": 15.3, "highest_NQR_line_MHz": 7.66}, "S2": {"Vzz_1e21_V_per_m2": 2.63, "asymmetry": 0.99, "isotope": "33S", "quadrupole_coupling_size_MHz": 4.41, "highest_NQR_line_MHz": 2.54}, "S3": {"Vzz_1e21_V_per_m2": 9.77, "asymmetry": 0.13, "isotope": "33S", "quadrupole_coupling_size_MHz": 16.4, "highest_NQR_line_MHz": 8.22}}}, "ground_state": {"method": "r²SCAN", "program": "our DFT code", "energy_above_hull_meV_per_atom": 0, "magnetic_order_without_4f_moments": "none"}, "notes_on_the_results": {"notes": ["In 10²¹ V/m², Vzz comes out as −9.62 (asymmetry 0.87) at Sm. That isn't given as a value, since the 4f electrons are frozen as a round shell, which leaves out their own gradient.", "By Löwdin's projections, Cu's d orbitals hold 9.75 electrons, and dxy + dx²−y² − (dxz + dyz)/2 − dz² is −0.10, with z along the axis of Vzz. These counts move charge from anions to cations, so they compare only between sites with like neighbours, and to about 0.03 electron. A positive imbalance makes Vzz more positive, but uneven p orbitals, which aren't counted, often outweigh it.", "Where the asymmetry is near 1, Vzz's sign and axis say little."]}, "run_times": {"this_property": ["Our DFT code, r²SCAN single point with electric field gradients (24 atoms, 112 k-points): 11 s on 16 vCPUs (AMD EPYC).", "Our DFT code, r²SCAN single point (24 atoms, 112 k-points): 21 s on 16 vCPUs (AMD EPYC).", "Together these used 8.5 vCPU-minutes."]}}